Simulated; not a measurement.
{"step": "Si2H6* → 2 SiH3*", "covered_by": "CO*, 6 in the cell, or 6.2 a nm²", "face": "CsCl-type RuSi(110)", "about": "Part of a network of reactions for the thermal atomic layer deposition of RuSi on itself. The slab was cut from the crystal at rev-vdW-DF2's lattice (a = 2.931 Å), and is 6.3 Å thick, with its lowest 50% of atoms held and Ru and Si outermost. In rev-vdW-DF2 it had the lowest surface energy of 8 endings of 5 low-index faces that aren't polar, each in its smallest cell, at chemical potentials midway between those of the film's equilibria with its two neighbouring solids. In rev-vdW-DF2's tests of this slab with Cl, CO and an adatom, a finer k-mesh than the energies' moved an energy of adsorption by up to 0.03 eV (1.5%), a wider cell (where the site was the same) by 0.02 eV (1.1%), and more held layers by 0.04 eV (2.2%), where the percentages are of those energies' mean size. The film is taken to be this form of the crystal, though it may grow in another, or be amorphous.", "method": "Plane-wave PAW DFT in our DFT code. rev-vdW-DF2 made the structures and vibrations, from starts that learned potentials proposed, and r²SCAN+rVV10, optB88-vdW and RPBE are single points on those structures. optB88-vdW is close kin to rev-vdW-DF2, so their agreement shows little. RPBE has no dispersion, so it binds large fragments too weakly, to the slab and to each other. A star marks what is adsorbed. Energies are electronic, with no zero-point energy unless they say so. PET-MAD ran with D3 dispersion. The slab is Ru32Si32, with its lowest 32 atoms held, in a cell of 0.97 nm² by 25 Å, with a dipole correction. Its k-mesh is 2×2 shifted for structures and 3×3 for energies, which are extrapolated from a Gaussian smearing of 0.2 eV. Each energy had a search for lower electronic states. rev-vdW-DF2's also tested for a magnet, and the other methods have spin only where it found one. In a bond or a structure the slab's atoms are marked (s) and the layer's (l), and z is from the slab's highest atom under the layer alone. Atoms count as bonded within 1.22 times the sum of their covalent radii plus 0.1 Å, and hollows of different stacking aren't told apart. Wavenumbers are with the slab held still, so by the reduced mass the stretch of a bond to one of its atoms is too low, by up to about half where that atom is much the lighter. The layer is held still too, so the stretch of a heavy atom's bond to one of its light atoms can be several times too low. The layer's copies are spectators, and whatever the equation names is added to them. Every structure has that same count, which stay whole on the slab but are arranged anew, and its energy is taken against the layer alone, as its own search arranged it, which needn't be the lowest way. What is added can squeeze the spectators into the rest of a small cell, which can cost more than on a wide face at this coverage. Only a metal atom that is added, bare or in a complex, may bond to spectators, and not if one of its ligands is their like. Any other bond to one counts as another species, and so as another step. Whether such a layer would form, or last at a process's temperature, isn't tested here. Each reactant and product is at its lowest found, in a cell of its own with the whole layer. But Si2H6* was sought by landing the free molecule, so a lower form may lie behind a barrier. A path may pass through such a form, and the values still count from the given one.", "the_layer_alone_in_rev-vdW-DF2": {"copies_by_their_bonds": {"C to 1 Ru": 6}}, "search": "The learned potential PET-MAD began 18 scans and 40 guesses with the bonds half made, tried tops in 112 further arrangements of the spectators, and refined the lowest. DFT tried 1 of its lowest paths, and a lower one may exist. Moves between sites, of the spectators too, are taken to be faster than the step.", "known_errors": ["Against 15 barriers of small molecules on Ru, Rh, Ir and NiAl, derived from measurements (three are those of functionals that match molecular beams, one of them RPBE), the mean absolute error was 0.41 eV (46% of the mean size) in rev-vdW-DF2, 0.50 (55%) in r²SCAN+rVV10, 0.35 (39%) in optB88-vdW and 0.16 (18%) in RPBE. On average rev-vdW-DF2 put the 7 from the gas 0.56 eV (77%) too low, the 5 splittings on the surface 0.29 eV (31%) too low and the 3 recombinations 0.28 eV (22%) too high. In rev-vdW-DF2, 29 differences between them of over 0.2 eV (0.87 on average) were 58% off, and 86% had the right sign. So rev-vdW-DF2 missed our pass mark (0.2 eV and 25%, with differences under 50% off and 85% right in sign). RPBE met it. Trends between faces are barely tested. No measured case had a halogen, a precursor or a large ligand, or was on Mo or a silicide.", "That check is of clean faces. Among spectators only two values were checked, water's binding among O on Ru and CO's barrier to burning among O on Rh (with 0.44 of a layer, against the measured 0.5), and the mean absolute error was 0.18 eV (20% of the mean size) in rev-vdW-DF2, 0.33 (37%) in r²SCAN+rVV10, 0.18 (21%) in optB88-vdW and 0.27 (30%) in RPBE. These are too few for a pass.", "A lower arrangement may exist. A fragment that is no step's reactant has seldom had such a start.", "Of 161 random states and tops on covered faces, a search twice as long from another seed found one lower by over 0.1 eV for 29 (18%), by 1.12 eV at most, and only a higher one for 25. It found one for 1 of the 2 that had none.", "In 14 random cases with no spin in the narrower cells, VASP's r²SCAN+rVV10 gave the saddles' heights over their two ends within 0.008 eV of this program's on average (1.0% of their mean size), and 0.04 eV at worst."], "outcome": "The top is a saddle that was converged on DFT's forces, with a negative curvature along its mode. DFT relaxations from its two sides gave the structures before and after it. Those could stop at 0.05 eV/Å, so either may be a shelf and no true minimum.", "top_above_the_reactants_eV": {"covered": {"rev-vdW-DF2": 0.65, "r²SCAN+rVV10": 0.73, "optB88-vdW": 0.59, "RPBE": 0.7, "range": "0.14 eV, 21% of their mean size (0.14 eV without RPBE)"}, "clean": {"rev-vdW-DF2": 0.94, "r²SCAN+rVV10": 1.08, "optB88-vdW": 0.85, "RPBE": 0.93}}, "top_above_the_free_molecule_eV": {"covered": {"rev-vdW-DF2": -0.05, "r²SCAN+rVV10": -0.21, "optB88-vdW": 0.12, "RPBE": 1.6, "range": "1.81 eV, 366% of their mean size (0.33 eV without RPBE)", "signs": "differ"}, "clean": {"rev-vdW-DF2": -1.9, "r²SCAN+rVV10": -2.06, "optB88-vdW": -1.7, "RPBE": -0.84}}, "top_above_the_products_eV": {"covered": {"rev-vdW-DF2": 2.13, "r²SCAN+rVV10": 2.39, "optB88-vdW": 2.05, "RPBE": 2.18, "range": "0.34 eV, 16% of their mean size (0.34 eV without RPBE)"}, "clean": {"rev-vdW-DF2": 0.89, "r²SCAN+rVV10": 0.98, "optB88-vdW": 0.84, "RPBE": 0.92}}, "reaction_energy_eV": {"covered": {"rev-vdW-DF2": -1.47, "r²SCAN+rVV10": -1.66, "optB88-vdW": -1.46, "RPBE": -1.48, "range": "0.20 eV, 13% of their mean size (0.20 eV without RPBE)", "signs": "agree"}}, "rise_of_the_top_from_the_clean_face_eV": {"rev-vdW-DF2": 1.85, "r²SCAN+rVV10": 1.85, "optB88-vdW": 1.81, "RPBE": 2.44, "range": "0.63 eV, 32% of their mean size (0.04 eV without RPBE)", "signs": "agree"}, "entrance": "PET-MAD pressed the molecule through the layer onto the slab and lifted it off in several ways, and DFT relaxed only the highest point of the lowest one or two, with the height of its centre held and springs that keep its bonds from stretching far, which can raise it. A point whose layer then moved by over 0.8 Å is passed over, so the easiest way in may be lower. It lay 4.4 Å from the slab, and at -0.16 eV against the free molecule in rev-vdW-DF2. So no clear barrier over the gas was seen, but the potential may hide one further in.", "rates": {"about": "By transition-state theory, at kT/h over the highest in free energy of the top and the two sides, with no tunnelling, diffusion or count of equivalent paths. Where two fragments meet, a constant is per site, and is to be multiplied by both coverages. The adsorbate's atoms vibrate harmonically on a rigid slab, with imaginary modes and those under 50 cm⁻¹ raised to that, which understates the entropy of what is loosely bound. They leave out the layer's own vibrations and the entropy of its arrangements.", "°C": [200, 300, 400], "forward": {"rev-vdW-DF2_zero_point_change_to_the_top_eV": -0.01, "rev-vdW-DF2_prefactor_over_the_top_at_300_°C_per_s": "5.6e+12", "log10_rate_constant_per_s": {"rev-vdW-DF2": [5.8, 7.1, 7.9], "r²SCAN+rVV10": [5.0, 6.4, 7.3], "optB88-vdW": [6.5, 7.6, 8.4], "RPBE": [5.4, 6.7, 7.6], "range": [1.5, 1.2, 1.1], "range_without_RPBE": [1.5, 1.2, 1.1]}}, "backward": {"rev-vdW-DF2_zero_point_change_to_the_top_eV": 0.04, "rev-vdW-DF2_prefactor_over_the_top_at_300_°C_per_s": "1.8e+12", "log10_rate_constant_per_s": {"rev-vdW-DF2": [-10.8, -6.8, -4.0], "r²SCAN+rVV10": [-13.7, -9.1, -6.0], "optB88-vdW": [-10.0, -6.1, -3.4], "RPBE": [-11.4, -7.3, -4.4], "range": [3.7, 3.0, 2.6], "range_without_RPBE": [3.7, 3.0, 2.6]}}, "from_the_gas": {"about": "Of an ideal gas that is trapped at every collision, and then either leaves or takes this step, on 15 sites a nm². It assumes a free way to where the path begins, which may be a ready hole in the layer, so the real chance may be orders of magnitude lower.", "collisions_per_site_and_s_at_10_Pa": [10000.0, 9300.0, 8600.0], "log10_chance_per_collision_if_the_way_in_is_free": {"rev-vdW-DF2": [-5.5, -5.4, -5.3], "r²SCAN+rVV10": [-3.7, -3.9, -4.1], "optB88-vdW": [-7.2, -6.8, -6.5], "RPBE": [-23.0, -19.9, -17.6], "range": [19.3, 16.0, 13.5], "range_without_RPBE": [3.5, 2.9, 2.4]}}}, "in_rev-vdW-DF2": {"apart": {"Si2H6*": "Si to 1 Ru and 1 Si; Si to 2 Ru and 1 Si; H to 1 Ru", "SiH3*": "Si to 2 Ru; H to 1 Ru"}, "along_the_path": {"before": {"eV_against_the_top_on_the_structures_mesh": -0.6, "parting_Si1–Si5_Å": 2.68, "bonded": "Si to 1 Ru and 1 Si; Si to 2 Ru and 1 Si; H to 1 Ru"}, "top": {"eV_against_the_top_on_the_structures_mesh": 0.0, "parting_Si1–Si5_Å": 3.11, "bonded": "Si to 1 Si; Si to 2 Ru and 1 Si; H to 1 Ru"}, "after": {"eV_against_the_top_on_the_structures_mesh": -0.92, "parting_Si1–Si5_Å": 3.53, "bonded": "Si to 1 Si; Si to 2 Ru; H to 1 Ru"}}, "at_the_top": {"bonds_to_the_slab_Å": {"Si1–Si(s)": [2.46], "Si5–Ru(s)": [2.44, 2.56], "Si5–Si(s)": [2.8], "H6–Ru(s)": [1.75]}, "own_bonds_Å": {"Si1–H2": 1.49, "Si1–H3": 1.5, "Si1–H4": 1.5, "Si5–H6": 1.66, "Si5–H7": 1.49, "Si5–H8": 1.5}, "bader_charge_e": 0.27, "bader_charges_e": {"Si1": 2.01, "H2": -0.63, "H3": -0.61, "H4": -0.64, "Si5": 1.88, "H6": -0.48, "H7": -0.62, "H8": -0.63}, "work_function_eV": {"the_layer_alone": 5.67, "with_it": 5.41}, "wavenumbers_cm-1": "57i 130 155 201 213 284 335 437 451 495 527 628 714 836 909 939 964 1341 1499 2112 2118 2143 2149 2178", "to_the_nearest_spectators_Å": ["H6–C(l) 2.66", "Si1–C(l) 2.96", "H8–C(l) 3.20"], "structure_Å": "Si1 0.00 0.00 2.38; H2 1.33 0.32 2.98; H3 -0.44 -1.36 2.82; H4 -1.00 0.93 3.00; Si5 0.01 3.08 1.93; H6 0.95 4.40 1.58; H7 0.94 2.51 2.95; H8 -1.06 3.79 2.70; Si(s) 0.28 -0.67 0.03; Si(s) -1.52 4.08 -0.19; Ru(s) 1.14 4.08 -0.13; Ru(s) -0.57 1.81 -0.07; C(l) 2.79 6.30 1.85; C(l) -2.86 -0.49 1.80; C(l) -4.12 4.20 1.86"}}, "notes": ["In RPBE the reactant lies above the free molecule at this structure, so barriers and rates from that state mean little there."], "doubts": ["Some of these results are doubtful; see the notes after them."], "notes_on_the_results": {"doubts": ["In rev-vdW-DF2 2 of 5 starts of Si2H6* didn't stay as they were. The lowest of those became SiH3SiH2* + H*, 0.37 eV below the given state, which may be short-lived.", "On PET-MAD 10 of 56 starts of Si2H6* broke up, so it may split where it reaches the slab, as most of those starts put it in a ready hole in the layer. Its state is only the lowest that stayed whole.", "On PET-MAD 32 of 40 starts of Si2H6* on the clean face broke up, so it may split as it lands. Its state is only the lowest that stayed whole."]}, "run_times": ["a search for a fragment's layers with the learned potential PET-MAD (92 atoms): 1,372 s on 16 vCPUs (AMD EPYC).", "anneals by molecular dynamics, and relaxations with a learned potential, and not DFT (76 atoms): 104 s on one shared H100.", "relaxations with a learned potential, and not DFT (76 atoms): 1 s on one shared H100.", "rev-vdW-DF2 relaxation of a slab in our DFT code, 5 runs (76 atoms): 76 to 276 s each on 16 vCPUs (AMD EPYC, Intel Xeon).", "rev-vdW-DF2 single point on a slab in our DFT code, with a search for lower electronic states, 4 runs (76 to 84 atoms): 21 to 244 s each on 16 vCPUs (AMD EPYC).", "a search for a fragment's poses with the learned potential PET-MAD (72 atoms): 243 s on 16 vCPUs (AMD EPYC).", "a search for a step's saddles with the learned potential PET-MAD, 2 runs (72 to 84 atoms): 1,078 to 2,877 s each on 16 vCPUs (AMD EPYC, Intel Xeon).", "a search for a fragment's poses among spectators with the learned potential PET-MAD (84 atoms): 765 s on 16 vCPUs (AMD EPYC).", "rev-vdW-DF2 search for a saddle and its ends in our DFT code, with the learned potential PET-MAD choosing the steps (84 atoms): 399 s on 16 vCPUs (Intel Xeon).", "r²SCAN+rVV10 single point on a slab in our DFT code, with a search for lower electronic states, 2 runs (76 to 84 atoms): 89 to 108 s each on 16 vCPUs (AMD EPYC).", "optB88-vdW single point on a slab in our DFT code, with a search for lower electronic states, 2 runs (76 to 84 atoms): 35 to 43 s each on 16 vCPUs (AMD EPYC).", "RPBE single point on a slab in our DFT code, with a search for lower electronic states, 2 runs (76 to 84 atoms): 51 to 74 s each on 16 vCPUs (Intel Xeon).", "rev-vdW-DF2 force constants of an adsorbate by finite differences in our DFT code, 2 runs (84 atoms): 285 to 557 s each on 16 vCPUs (Intel Xeon)."]}